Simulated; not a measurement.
{"formula": "TiV6Cr2", "space_group": "C2/m", "property": "magnetic ordering temperature, exchange couplings and magnons", "method": {"name": "r²SCAN linear response, with a classical Monte Carlo", "program": "The DFT code and UppASD 6.0.2"}, "notes": ["The spins are turned slightly, with all the electrons free to relax, and the energy is mapped on E = −Σ J e·e over pairs of unit vectors, so a positive J favours parallel spins.", "The model leaves out anisotropy, which can hold a collinear order against a small gain.", "The Curie–Weiss temperature is much rougher than an ordering temperature, and can have the wrong sign where couplings compete.", "A coupling's neighbours are the number of such pairs that an atom of its first site has, on average.", "An element's sites are numbered as they come in the structure."], "caution": "Some of these results are doubtful; see the notes after them.", "structure": {"cell": {"a": 9.454, "b": 2.958, "c": 9.019, "beta": 108.12}, "sites": [["Ti", "2a", 0, 0, 0], ["V", "4i", 0.0078, 0, 0.3331], ["V", "4i", 0.3226, 0, 0.1205], ["V", "4i", 0.3324, 0, 0.4397], ["Cr", "4i", 0.3276, 0, 0.7691]], "relaxed_in": "r²SCAN", "starting_structure": "a calculated one from the Alexandria database"}, "values": {"curie_temperature_K": null, "mean_field_temperature_K": null, "curie_weiss_temperature_K": -275, "model_keeps_the_order": false, "magnon_bandwidth_meV": null, "mean_spins_with_what_they_induce_μB": {"V1": 0.5, "V2": 0.91, "V3": 0.56, "Cr": 0.97}, "chief_couplings": [{"pair": "V2–Cr", "distance_Å": 2.47, "neighbours": 2, "spins": "opposed", "J_meV": -32.5}, {"pair": "V2–Cr", "distance_Å": 3.18, "neighbours": 1, "spins": "opposed", "J_meV": -6.6}, {"pair": "V3–Cr", "distance_Å": 2.5, "neighbours": 2, "spins": "opposed", "J_meV": -17.4}, {"pair": "V1–Cr", "distance_Å": 2.52, "neighbours": 2, "spins": "opposed", "J_meV": -17.5}, {"pair": "V1–V3", "distance_Å": 2.6, "neighbours": 2, "spins": "parallel", "J_meV": -1.8}, {"pair": "V1–V3", "distance_Å": 2.62, "neighbours": 2, "spins": "parallel", "J_meV": -1.1}, {"pair": "V1–V2", "distance_Å": 2.62, "neighbours": 2, "spins": "parallel", "J_meV": -2.5}, {"pair": "V2–V3", "distance_Å": 2.85, "neighbours": 1, "spins": "parallel", "J_meV": -5.6}, {"pair": "V2–V2", "distance_Å": 2.63, "neighbours": 2, "spins": "parallel", "J_meV": -4.9}, {"pair": "V2–V2", "distance_Å": 2.96, "neighbours": 2, "spins": "parallel", "J_meV": -7.9}]}, "ground_state": {"method": "r²SCAN", "program": "dft", "energy_above_hull_meV_per_atom": null, "magnetic_order": "ferrimagnetic", "kind_of_order_is_decided_in_this_method": false}, "notes_on_the_results": {"notes": ["In this calculation it is a metal. The moment on Ti (0.18 μB) counts as induced, and not as a spin. Induced moments are by Hirshfeld's partitioning.", "All of one atom's couplings add up to: V1 +25.1, V2 +55.5, V3 +24.7, Cr +128 meV. In such a sum each counts as positive where it favours this order. The model fades them out between 12 and 24 Å, and each sum is of the faded ones, though the chief couplings are given whole. In the model, parallel spins lie 60 meV per spin above this order, with the structure held.", "Cooled in UppASD, the model ends in a spiral or canted state, 0.05 meV per spin below this order. That gain is 0.2% of the cooled state's energy. In that state the V2–Cr pairs at 2.47 Å that are opposed in this order have a mean cosine of −0.95, and the V2–Cr pairs at 4.35 Å that are opposed in this order have a mean cosine of −0.40.", "In a classical Monte Carlo (UppASD) the cooled state orders at 121 K, against 326 K in mean field. Since that state isn't the collinear order that was calculated, neither of its temperatures is given as a value. Couplings from small turns may not hold so far from the calculated order, so they suggest only that turning some spins would lower it. Moments this small change their size as they turn, which the model leaves out, so the temperatures may be wrong by a factor of two or more. In a ferrimagnet the Curie–Weiss temperature describes only the susceptibility far above the transition, and says little about the transition itself.", "The response is on a k-mesh of 960 points, with a smearing of 0.1 eV.", "A metal's distant couplings converge slowly. In our test on 142 metals of up to 16 atoms, by the force theorem, a k-mesh 1.5 times as fine, with the couplings faded out by 36 Å, changed the mean-field temperature by a median 1%. It changed those stiffnesses and magnon speeds that we would give as values by a median 3%, and one in ten by over 14%, and it reversed the order's stability against small turns in 9 of the metals.", "The remaining notes are on the crystal's structure and ground state.", "The energy above the hull isn't given, since it didn't pass our checks.", "The magnetic order is undecided, since the lowest states are too close to rank with confidence. DFT often gives a metal weak moments that the real one lacks, so this one's may not be real."]}, "run_times": {"this_property": ["r²SCAN single point (9 atoms, 135 k-points, spin-polarised, light settings): 11 s on 4 vCPUs (AMD EPYC).", "r²SCAN single point with exchange couplings (9 atoms, 960 k-points, spin-polarised): 82 min on 16 vCPUs (Intel Xeon).", "UppASD, classical Heisenberg Monte Carlo temperature scan with the model's ground state (8 spins and 15,484 couplings per cell, supercells of some thousands of spins): 55 min on 4 vCPUs (AMD EPYC).", "Together these used 25 vCPU-hours."]}}